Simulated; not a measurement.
{"formula": "Cs3CeF6", "space_group": "Fm-3m", "property": "relaxed structure and formation energy", "method": {"name": "r²SCAN+U (U = 1 eV on Ce)", "program": "dft", "known_error": "On oxides and halides of Ce and uranium in our tests, it missed measured formation enthalpies by 0.04 eV per atom on average."}, "notes": ["A learned potential took the relaxation's first steps, and DFT finished it. No distortion of lower symmetry was looked for, except any that an order of spins or orbitals brings, so the crystal may be unstable against one.", "The hull is built from a list of measured and predicted phases of these elements, in the same method. Most of those were relaxed by a learned potential and then loosely by DFT, which in a few left the potential's cell as it was.", "The energies of the metals with a U, and of O₂, F₂ and Cl₂, each have a shift that is fitted to measured formation enthalpies.", "In our tests on fluorides of Cr and Co, the method favoured the metal's higher valence by about 0.2 eV per metal atom, which bears on the energy above the hull.", "A label such as Cs1 counts that element's sites, in the structure's order.", "The formation energy is relative to bcc Cs, Ce's fitted energy and F₂'s fitted energy.", "A real form can lie above another if it is made at high pressure or temperature. DFT can also misrank two forms, as r²SCAN puts rutile above anatase, and hcp Co above bcc.", "The electrons with a U may settle in several states, and this is the lowest that a search found in this cell. The moment on Ce is the spin alone, without the orbital moment, which opposes the spin and is usually larger.", "In our tests on UO₂, CeO₂ and CeF₃, the gap in r²SCAN+U was about 1 to 3 eV too narrow (against the measured gaps in Chen and Kaltsoyannis, J. Phys. Chem. C 126, 11426, 2022; Lukens et al., Chemical Science, 2023; and Itoh et al., Journal of Luminescence, 2009).", "r²SCAN+U can choose the wrong magnetic order, or give one to a crystal that really has none."], "caution": "Some of these results are doubtful; see the notes after them.", "values": {"formation_energy_eV_per_atom": -3.48, "energy_above_hull_meV_per_atom": 65, "band_gap_eV": 1.59, "gap_is_direct": true, "least_direct_gap_eV": 1.59, "density_g_per_cm3": 4.11, "volume_Å3_per_atom": 26.35, "magnetic_order": "ferromagnetic", "kind_of_order_is_decided_in_this_method": false, "net_moment_μB_per_formula_unit": 1.0, "dimensions_of_bonding": 3, "is_polar": false, "nearest_neighbours_Å": {"Ce–F": 2.29, "Cs–F": 2.8}, "neighbours": {"Cs1": "6 F at 2.80 Å [CsF₆ octahedron]", "Cs2": "12 F at 3.61 Å [CsF₁₂ cuboctahedron]", "Ce": "6 F at 2.29 Å [CeF₆ octahedron]", "F": "1 Ce at 2.29 Å and 5 Cs (1 at 2.80 and 4 at 3.61 Å)"}, "lowest_mixture_of_other_formulas": [{"formula": "Cs2CeF5", "space_group": "Pnma", "share_of_atoms": 0.8, "formation_energy_eV_per_atom": -3.714, "structure_is_from": "Alexandria"}, {"formula": "CsF", "space_group": "Fm-3m", "share_of_atoms": 0.2, "formation_energy_eV_per_atom": -2.867, "structure_is_from": "the Materials Project"}], "energy_above_that_mixture_meV_per_atom": 65}, "measured": ["Measured: volume 24.48 Å³/atom (diffraction)."], "structure": {"cell": {"a": 10.177}, "sites": [["Cs", "4a", 0, 0, 0], ["Cs", "8c", 0.25, 0.25, 0.25], ["Ce", "4b", 0.5, 0.5, 0.5], ["F", "24e", 0.2755, 0, 0]], "relaxed_in": "r²SCAN+U (U = 1 eV on Ce)", "before_relaxation": {"source": "a calculated one from the Materials Project", "space_group": "Fm-3m", "cell": {"a": 10.143}, "sites": [["Cs", "4a", 0, 0, 0], ["Cs", "8c", 0.25, 0.25, 0.25], ["Ce", "4b", 0.5, 0.5, 0.5], ["F", "24e", 0.2752, 0, 0]]}}, "notes_on_the_results": {"notes": ["Another structure of this formula, one built by analogy with a form of Cs₃LaBr₆, in space group P2_1/c, lies 55 meV per atom below the crystal. That structure has a formation energy of −3.534 eV per atom and 25.1 Å³ per atom, and is listed with 40 atoms in its primitive cell. On its own mesh of k-points, that structure's gap is 2.2 eV in r²SCAN+U (a full calculation may find another magnetic order, and a gap that differs by about 1 eV).", "The relaxed crystal is itself among the listed phases, one from the Materials Project, and the Materials Project or the COD lists a sample in its space group.", "The magnetic order is undecided, since the lowest states are too close to rank with confidence. The spins lie 7.2 Å or more apart and hardly couple, so they would be paramagnetic at all but the lowest temperatures.", "Occupations of the f shells' natural orbitals, out of 1 for each spin, with U = 1 eV on Ce: Ce, majority 1.00, 0.03 × 3, 0.01 × 3 and minority 0.03 × 3, 0.01 × 3, 0.00.", "The band gap is direct, at Γ. Both edges of the gap belong to the majority spin. The valence bands are as high at X, to within 0.01 eV."]}, "run_times": {"relaxation_and_ground_state": ["r²SCAN+U single point, 9 runs: from 7 s (10 atoms, 4×4×4 k-mesh, light settings) to 29 s (10 atoms, 6×6×6 k-mesh, spin-polarised) on 4 vCPUs (AMD EPYC), summing to 2.4 min.", "r²SCAN+U single point (20 atoms, 108 k-points, spin-polarised): 29 s on 16 vCPUs (AMD EPYC).", "r²SCAN+U search for the lowest filling of the orbitals, 2 runs (10 atoms, 2×2×2 k-mesh, spin-polarised, light settings): 6 to 7 s each on 4 vCPUs (AMD EPYC).", "r²SCAN+U relaxation (10 atoms, 4×4×4 k-mesh, spin-polarised, 5 steps): 48 s on 4 vCPUs (AMD EPYC).", "r²SCAN+U single point with band energies, 2 runs (10 atoms, 6×6×6 k-mesh, spin-polarised): 24 s (bands at 5 k-points) and 27 s (bands at 20 k-points) on 4 vCPUs (AMD EPYC).", "Together these used 25 vCPU-minutes."]}}